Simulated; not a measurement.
{"formula": "CaIrPdSn2", "space_group": "P4/nmm", "property": "optical response and colour of a metal", "method": {"name": "r²SCAN", "program": "dft", "known_error": "In our tests on 21 metals, its reflectance near 633 nm missed the measured one by 4 percentage points in the median, but by 19 to 28 in copper, TiN and AuAl₂, and in an earlier test by 38 in VN."}, "notes": ["The spectrum is that of independent particles, without local fields or spin–orbit coupling. The free electrons' damping isn't calculated, but taken as 0.1 eV. The transitions between bands are smeared by 0.1 eV, and their lifetimes, which would smooth peaks and dips, are left out.", "A reflectance is a flat surface's at normal incidence, and the colour is that of its mirror reflection in daylight. They and ε are means over polarisations. The film is free-standing and has that mean ε, and the sunlight is AM1.5G. The sphere is far smaller than the wavelength, and a value for a range is a mean over photon energy.", "The lowest plasmon is taken as the first energy at which ε₁ rises through zero with an ε₂ under 2, or under 5 if that zero is sharp. The strongest peak of energy loss can lie far higher. Over 8 eV ε₁ often grazes zero, so the plasmon can be many eV wide, and another zero could have counted. Its energy hasn't been tested against measurement."], "structure": {"origin_choice": 2, "cell": {"a": 4.602, "c": 10.412}, "sites": [["Ca", "2c", 0.25, 0.25, 0.2476], ["Ir", "2c", 0.25, 0.25, 0.6286], ["Pd", "2a", 0.75, 0.25, 0], ["Sn", "2b", 0.75, 0.25, 0.5], ["Sn", "2c", 0.25, 0.25, 0.8746]], "relaxed_in": "r²SCAN", "starting_structure": "a calculated one from the Open Quantum Materials Database"}, "values": {"unscreened_plasma_energy_of_free_electrons_eV": 4.35, "least_unscreened_plasma_energy_over_polarisations_eV": 3.21, "polarisation_of_plasmon_and_onset": "across c", "lowest_plasmon_eV": 12.31, "interband_onset_eV": null, "reflectance_percent": {"450 nm": 43, "550 nm": 56, "633 nm": 65, "650 nm": 67}, "permittivity_at_633_nm": {"ε1": -9.2, "ε2": 9.5}, "interband_ε2": {"0.5 eV": 74, "0.75 eV": 58, "1 eV": 41, "1.25 eV": 26, "1.5 eV": 17, "2 eV": 8.9, "3 eV": 6.9, "5 eV": 6.2}, "plasmonic_quality_−ε1/ε2_at_633_nm": 0.97, "colour_CIELAB": {"L*": 80, "a*": 2, "b*": 14, "C*": 14}, "sunlight_absorbed_by_an_opaque_piece_percent": 35, "daylight_through_a_10_nm_film_percent": 43, "width_of_hyperbolic_range_eV": 0.0, "absorption_of_a_small_sphere_in_water_um2_per_um3": {"400 to 700 nm": 30, "700 to 1350 nm": 5.1}, "mean_interband_ε2_from_800_to_2500_nm": 41}, "ground_state": {"method": "r²SCAN", "program": "dft", "energy_above_hull_meV_per_atom": 23, "magnetic_order": "none"}, "notes_on_the_results": {"notes": ["The free electrons' plasma energy is 4.35 eV (4.8 across c and 3.2 along c). The plasmon is given for light polarised across c, where the crystal conducts best. That polarisation's ε₁ first rises through zero at 2.63 eV, but with an ε₂ of 6.4 that is too damped to count as a plasmon. The lowest zero that is sharp, or has little loss, is the plasmon at 12.31 eV.", "For light polarised across c, the ε₂ of the transitions between bands is already over 1 at 0.3 eV, the lowest energy that is looked at, so no onset is given. A clear window, in which it stays under 1 just above the plasmon, is looked for only where the plasmon lies under 5 eV.", "At 633 nm, by axis, ε is −6.4 + 9.3i across c and −15 + 9.9i along c. Depending on the polarisation, it reflects 59% across c and 77% along c, a contrast of 18 points.", "The absorption of a small sphere of it in water has no strong, clear peak between 0.5 and 5 eV. The sphere's plasmon needs ε₁ near −3.5 and a small ε₂.", "From 5.14 eV to 5.90 eV, ε₁ is negative for one polarisation and positive for another, and that is the widest of several such stretches. But to count as hyperbolic it has to be larger in size than ε₂ in both, and no such range is 0.05 eV wide. Within that stretch it comes nearest at 5.36 eV, where ε is 1.1 + 6.9i across c and −0.94 + 5.7i along c."]}, "run_times": {"this_property": ["r²SCAN single point with independent-particle optics (10 atoms, 294 k-points, 147-point k-mesh for the optics, 171 bands, k·p interpolation between the k-points): 1.9 min on 4 vCPUs (AMD EPYC)."]}}